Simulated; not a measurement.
{"formula": "FeRh3Ir12", "space_group": "P4/mmm", "property": "electric field gradients and quadrupole couplings", "method": {"name": "r²SCAN", "program": "dft", "known_error": "These runs use the DFT code's usual PAW data, as the ground state did."}, "notes": ["The gradients are for atoms at rest. Vzz is the tensor's principal value of largest size. A coupling is the size of eQVzz/h, for the isotope's tabulated quadrupole moment Q (Stone, IAEA, INDC(NDS)-0833, 2021). A site's number counts its element's sites in the structure's order.", "Spin–orbit coupling is left out, which can move the gradients at and beside Ir. In our tests it moved some heavy elements' by next to nothing, and Bi's in Bi₂Se₃ by over half.", "The remaining notes are on the crystal's structure and ground state.", "r²SCAN puts the magnetic metals Cr, Fe and Co too low in energy beside many of their compounds, so one that has been made can seem unstable, most of all where that element is among its competing phases.", "r²SCAN can give a metal moments that are too large, or that the real one lacks, and can choose the wrong order."], "caution": "Some of these results are doubtful; see the notes after them.", "structure": {"cell": {"a": 3.826, "c": 15.303}, "sites": [["Fe", "1a", 0, 0, 0], ["Rh", "1b", 0, 0, 0.5], ["Rh", "2g", 0, 0, 0.2501], ["Ir", "1c", 0.5, 0.5, 0], ["Ir", "1d", 0.5, 0.5, 0.5], ["Ir", "2h", 0.5, 0.5, 0.2491], ["Ir", "4i", 0, 0.5, 0.1238], ["Ir", "4i", 0, 0.5, 0.3743]], "relaxed_in": "r²SCAN", "starting_structure": "a calculated one from the Alexandria database"}, "values": {"sites": {"Fe": {"Vzz_1e21_V_per_m2": 0.57, "asymmetry": 0.5}, "Rh1": {"Vzz_1e21_V_per_m2": null}, "Rh2": {"Vzz_1e21_V_per_m2": 0.37, "asymmetry": 0.31}, "Ir1": {"Vzz_1e21_V_per_m2": -5.16, "asymmetry": 0.02, "Vzz_axis": "along c", "isotope": "191Ir", "quadrupole_coupling_size_MHz": 102, "highest_NQR_line_MHz": 51.0}, "Ir2": {"Vzz_1e21_V_per_m2": -1.89, "asymmetry": 0.46, "Vzz_axis": "along c", "isotope": "191Ir", "quadrupole_coupling_size_MHz": 37.4, "highest_NQR_line_MHz": 19.4}, "Ir3": {"Vzz_1e21_V_per_m2": -1.39, "asymmetry": 0.51, "Vzz_axis": "along c", "isotope": "191Ir", "quadrupole_coupling_size_MHz": 27.4, "highest_NQR_line_MHz": 14.3}, "Ir4": {"Vzz_1e21_V_per_m2": -3.71, "asymmetry": 0.15, "Vzz_axis": "at right angles to c", "isotope": "191Ir", "quadrupole_coupling_size_MHz": 73.2, "highest_NQR_line_MHz": 36.7}, "Ir5": {"Vzz_1e21_V_per_m2": -2.19, "asymmetry": 0.04, "Vzz_axis": "at right angles to c", "isotope": "191Ir", "quadrupole_coupling_size_MHz": 43.2, "highest_NQR_line_MHz": 21.6}}}, "ground_state": {"method": "r²SCAN", "program": "dft", "energy_above_hull_meV_per_atom": 20, "magnetic_order": "antiferromagnetic"}, "notes_on_the_results": {"notes": ["In 10²¹ V/m², Vzz comes out as +0.21 (asymmetry 0.24) at Rh1. That isn't given as a value, since it changes much with the k-points.", "At Ir2, a coarser mesh of k-points changes the gradient by 19%.", "At Ir3, a coarser mesh of k-points changes the gradient by 21%.", "At Ir4, a coarser mesh of k-points changes the gradient by 7%.", "At Ir5, a coarser mesh of k-points changes the gradient by 11%.", "By Löwdin's projections in the DFT code, Ir1's d orbitals hold 7.93 electrons, and dxy + dx²−y² − (dxz + dyz)/2 − dz² is +0.10, with z along the axis of Vzz; Ir4's d orbitals hold 7.90 electrons, and dxy + dx²−y² − (dxz + dyz)/2 − dz² is +0.07, with z along the axis of Vzz; Ir5's d orbitals hold 7.85 electrons, and dxy + dx²−y² − (dxz + dyz)/2 − dz² is +0.02, with z along the axis of Vzz. These counts move charge from anions to cations, so they compare only between sites with like neighbours, and to about 0.03 electron. A positive imbalance makes Vzz more positive, but uneven p orbitals, which aren't counted, often outweigh it.", "The gradient at Ir1, Ir2, Ir3, Ir4 and Ir5 is less sure than the known error says.", "At Fe and Rh2, a coarser mesh of k-points may change the gradient by up to a quarter, or by 0.04 × 10²¹ V/m² where it is small.", "The gradients are those of the magnetic state, whose order, uneven filling of the orbitals or slight distortion can give a site a gradient or an asymmetry that the structure's symmetry forbids. Where it makes a site's atoms differ, the largest is given. Vzz runs from −2.19 to −1.99 at Ir5. An NQR line leaves out the hyperfine field of that order, which would split it."]}, "run_times": {"this_property": ["r²SCAN single point with electric field gradients (32 atoms, 252 k-points, spin-polarised): 3.1 min on 16 vCPUs (Intel Xeon).", "r²SCAN single point with electric field gradients on a coarser k-mesh as a check, 3 runs (32 atoms, 112 k-points, spin-polarised): 81 s to 2.7 min each on 16 vCPUs (Intel Xeon), summing to 5.4 min.", "r²SCAN search for the lowest filling of the orbitals with electric field gradients on a coarser k-mesh as a check (32 atoms, 112 k-points, spin-polarised): 7.8 min on 16 vCPUs (Intel Xeon).", "r²SCAN single point (32 atoms, 360 k-points, spin-polarised): 5.2 min on 16 vCPUs (Intel Xeon).", "Together these used 5.7 vCPU-hours."]}}